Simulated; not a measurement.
{"formula": "Ba2PtGa3", "space_group": "Pmm2", "property": "electric field gradients and quadrupole couplings", "method": {"name": "r²SCAN", "program": "dft", "known_error": "These runs use the DFT code's usual PAW data, as the ground state did."}, "notes": ["The gradients are for atoms at rest. Vzz is the tensor's principal value of largest size. A coupling is the size of eQVzz/h, for the isotope's tabulated quadrupole moment Q (Stone, IAEA, INDC(NDS)-0833, 2021). A site's number counts its element's sites in the structure's order.", "Spin–orbit coupling is left out, which can move the gradients at and beside Pt. In our tests it moved some heavy elements' by next to nothing, and Bi's in Bi₂Se₃ by over half.", "We haven't compared a gradient at Pt with measurement, so the known error doesn't cover it.", "The gradients are those of the magnetic state, whose order, uneven filling of the orbitals or slight distortion can give a site a gradient or an asymmetry that the structure's symmetry forbids. Where it makes a site's atoms differ, the largest is given. An NQR line leaves out the hyperfine field of that order, which would split it."], "caution": "The crystal's structure or ground state is in some doubt; see the notes after the results.", "values": {"sites": {"Ba1": {"Vzz_1e21_V_per_m2": -9.67, "asymmetry": 0.03, "isotope": "137Ba", "quadrupole_coupling_size_MHz": 55.2, "highest_NQR_line_MHz": 27.6}, "Ba2": {"Vzz_1e21_V_per_m2": -12.1, "asymmetry": 0.04, "isotope": "137Ba", "quadrupole_coupling_size_MHz": 68.8, "highest_NQR_line_MHz": 34.4}, "Pt": {"Vzz_1e21_V_per_m2": 29.6, "asymmetry": 0.26, "Vzz_axis": "along b"}, "Ga1": {"Vzz_1e21_V_per_m2": 7.53, "asymmetry": 0.29, "isotope": "69Ga", "quadrupole_coupling_size_MHz": 31.1, "highest_NQR_line_MHz": 15.8}, "Ga2": {"Vzz_1e21_V_per_m2": 7.36, "asymmetry": 0.35, "isotope": "69Ga", "quadrupole_coupling_size_MHz": 30.4, "highest_NQR_line_MHz": 15.5}, "Ga3": {"Vzz_1e21_V_per_m2": -4.18, "asymmetry": 0.2, "isotope": "69Ga", "quadrupole_coupling_size_MHz": 17.3, "highest_NQR_line_MHz": 8.7}}}, "structure": {"cell": {"a": 4.386, "b": 4.939, "c": 7.665}, "sites": [["Ba", "1a", 0, 0, 0], ["Ba", "1c", 0.5, 0, 0.483], ["Pt", "1b", 0, 0.5, 0.3239], ["Ga", "1b", 0, 0.5, 0.6553], ["Ga", "1d", 0.5, 0.5, 0.1593], ["Ga", "1d", 0.5, 0.5, 0.821]], "relaxed_in": "r²SCAN", "starting_structure": "a calculated one from the Alexandria database"}, "ground_state": {"method": "r²SCAN", "program": "dft", "energy_above_hull_meV_per_atom": 70, "magnetic_order": "antiferromagnetic"}, "notes_on_the_results": {"notes": ["By Löwdin's projections in the DFT code, Pt's d orbitals hold 9.09 electrons, and dxy + dx²−y² − (dxz + dyz)/2 − dz² is −0.11, with z along the axis of Vzz. These counts move charge from anions to cations, so they compare only between sites with like neighbours, and to about 0.03 electron. A positive imbalance makes Vzz more positive, but uneven p orbitals, which aren't counted, often outweigh it.", "The gradient at Pt is what is left of large parts that cancel.", "At Ba1, Ba2, Ga1, Ga2 and Ga3, a coarser mesh of k-points may change the gradient by up to a quarter, or by 0.04 × 10²¹ V/m² where it is small.", "The remaining notes are on the crystal's structure and ground state.", "Only some starts reach its moments, and DFT often gives such a metal moments that the real one lacks, so this one's may not be real."]}, "run_times": {"this_property": ["r²SCAN single point with electric field gradients (12 atoms, 600 k-points, spin-polarised): 2.2 min on 16 vCPUs (Intel Xeon).", "r²SCAN single point with electric field gradients on a coarser k-mesh as a check (12 atoms, 288 k-points, spin-polarised): 3.1 min on 4 vCPUs (Intel Xeon).", "r²SCAN single point, 2 runs (12 atoms, 288 k-points, spin-polarised): 76 to 99 s each on 16 vCPUs (AMD EPYC).", "Together these used 94 vCPU-minutes."]}}